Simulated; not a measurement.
{"formula": "MgCuAs", "space_group": "P4/nmm", "property": "point defect", "of": {"defect": "Cu on Mg's site"}, "method": {"name": "r²SCAN supercell at one k-point, searched from several starting structures in PBEsol, corrected for its size, and set against HSE06's band edges", "program": "VASP 6.6.1, with our DFT code for the band edges and the permittivity, and pydefect 0.10.1 for the correction"}, "notes": ["Charges from +1 to −3 were calculated, in a supercell of 48 atoms whose images lie 10.1 Å apart. There, at one mean-value k-point, away from Γ, VASP relaxed 17 defect structures with PBEsol, and then, with r²SCAN, the best at each charge that the defect held. A relaxation stops, often at its first step in the second functional, once it is predicted to gain under 4 meV more in the first or 8 meV in the second, and that gain is counted. One that runs out of steps may have up to 50 meV left. The size correction (after Kumagai and Oba) uses a static permittivity of 22 to 26 by axis, from our DFT code's perturbation theory with r²SCAN. That functional gives this crystal a direct gap of only 0.12 eV, so the permittivity is a rough one, from a coarse k-mesh that avoids the points of high symmetry.", "Aligned by the mean electrostatic potential, HSE06's valence-band top lies 0.32 eV below r²SCAN's, and its conduction-band bottom 0.18 eV below r²SCAN's, whose gap is 0.10 eV with the supercell's settings. Unless it is said below, a deep level stays put while those edges move, so its depth changes by that edge's shift.", "Where Cu has a partly filled d or f shell, its levels are less sure, since r²SCAN misplaces such a shell.", "Only the nearest neighbours are listed, so longer bonds may be left out.", "The remaining notes are on the crystal's structure and ground state.", "A real form can lie above another if it is made at high pressure or temperature. DFT can also misrank two forms, as r²SCAN puts rutile above anatase, and hcp Co above bcc."], "caution": "The crystal's structure or ground state is in some doubt; see the notes after the results.", "values": {"host_band_gap_eV": 0.23, "stable_charges": [0, -1], "transition_levels": [{"charges": "0/-1", "above_valence_band_eV": 0.01, "below_conduction_band_eV": 0.22, "kind": "shallow acceptor"}], "formation_energy_with_fermi_level_at_valence_band_top_eV": {"0": 0.33, "-1": 0.34}, "formation_energy_with_fermi_level_in_mid_gap_eV": 0.22, "growth_for_these_energies": {"favours_the_defect": "most", "chemical_potentials_from_elements_at_0_K_eV": {"Cu": 0.0, "Mg": -1.28}, "in_equilibrium_with": ["the phases into which the crystal would decompose, in its place", "elemental Cu", "solid Mg₃As₂ from the Materials Project", "solid MgAs₄ from the Materials Project"]}}, "structure": {"origin_choice": 2, "cell": {"a": 3.961, "c": 6.266}, "sites": [["Mg", "2c", 0.25, 0.25, 0.3209], ["Cu", "2a", 0.75, 0.25, 0], ["As", "2c", 0.25, 0.25, 0.7466]], "relaxed_in": "r²SCAN", "starting_structure": "a calculated one from the Materials Project"}, "ground_state": {"method": "r²SCAN", "program": "our DFT code", "energy_above_hull_meV_per_atom": 22, "magnetic_order": "none"}, "notes_on_the_results": {"notes": ["The level (0/−1) is shallow: no deeper state of its hole was found by a search that began in PBEsol, and a hydrogen-like model with a calculated band mass of 0.26 free-electron masses binds it by under 0.01 eV.", "At a charge of −1, it has 3 As at 2.43 to 2.48 Å and 3 Cu at 2.55 to 3.01 Å, where Mg had 5 As at 2.67 to 2.83 Å and 4 Cu at 2.82 Å (of which 1 Cu is now 3.47 Å away and 2 As are now 3.50 Å away), and lies 0.8 Å off the site.", "These energies put the crystal 22 meV per atom above its competing phases of other formulas, which is within the functional's error, so it is taken as level with them, which narrows the chemical potentials' range or fixes them.", "The remaining notes are on the crystal's structure and ground state.", "Another structure of this formula, in space group Pnma, lies 7 meV per atom below the crystal.", "In r²SCAN, a gap as narrow as this crystal's is often half the real one, or less."], "on_the_method": {"known_error": "This sort of defect wasn't checked systematically, but donors' levels deeper than 0.1 eV were 0.4 eV from measured ones on average, and anion vacancies' 0.6 eV; formation energies were 0.5 eV off for Schottky and Frenkel pairs, nearly all in halides, and a like calculation of neutral oxygen vacancies was 0.8 eV off."}}, "run_times": {"this_property": ["Our DFT code, r²SCAN single point (6 atoms, 96 k-points): 6 s on 4 vCPUs (AMD EPYC).", "Our DFT code, HSE06 single point with band energies, 2 runs (6 atoms, 245 k-points, bands at 5 k-points): 74 s to 1.7 min each on 16 vCPUs (AMD EPYC).", "Our DFT code, r²SCAN single point with band energies (6 atoms, 216 k-points, bands at 4 k-points): 7 s on 4 vCPUs (AMD EPYC).", "Our DFT code, r²SCAN DFPT permittivity and Born charges with their ground state (6 atoms, 108 k-points): 3.4 min on 4 vCPUs (AMD EPYC).", "Our DFT code, r²SCAN DFPT Γ-point phonons with their ground state (6 atoms, 108 k-points): 4.2 min on 4 vCPUs (AMD EPYC).", "pydefect, finite-size charge corrections, 15 runs: 2 to 3 s each on 4 vCPUs (AMD EPYC), summing to 32 s.", "Its runs, timed or not, include those on the perfect crystal, and any on an element, but not those behind its hull of competing phases."]}}